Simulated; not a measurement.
{"formula": "LaTiTaIr2", "space_group": "I-4m2", "property": "Bader charges", "method": {"name": "r²SCAN, with Bader's analysis of the density", "program": "our DFT code", "known_error": "In our tests on over 100 crystals, our DFT code's and VASP's mean charges of an element differed by 0.01 e in the median, and by about 0.3 e at most, in perchlorates, where our DFT code's match a calculation with all the electrons."}, "notes": ["A Bader charge is not an oxidation state: in a salt it's usually smaller, and in an alloy it also counts how the atoms share the space.", "Our own script averages the atoms' charges, and gives any maximum of the density on a bond between two like atoms of a non-metal or metalloid to those atoms.", "Electrons between the atoms, as in an electride, count as an atom's unless the density has a maximum there.", "The values leave out spin–orbit coupling."], "structure": {"cell": {"a": 4.399, "c": 10.656}, "sites": [["La", "2a", 0, 0, 0], ["Ti", "2c", 0, 0.5, 0.25], ["Ta", "2d", 0, 0.5, 0.75], ["Ir", "4e", 0, 0, 0.3742]], "relaxed_in": "r²SCAN", "starting_structure": "a calculated one from the Alexandria database"}, "values": {"mean_charges_e": {"La": 1.5, "Ti": 1.39, "Ta": 1.14, "Ir": -2.02}, "mean_basin_volumes_Å3": {"La": 21.8, "Ti": 10.7, "Ta": 15.9, "Ir": 27.4}}, "ground_state": {"method": "r²SCAN", "program": "our DFT code", "energy_above_hull_meV_per_atom": 0, "magnetic_order": "none"}, "run_times": {"this_property": ["Our DFT code, r²SCAN single point with Bader charges (5 atoms, 864 k-points): 26 s on 4 vCPUs (AMD EPYC)."]}}